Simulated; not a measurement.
{"formula": "Ta3Au", "space_group": "P4/mmm", "property": "optical response and colour of a metal", "method": {"name": "r²SCAN", "program": "dft", "known_error": "In our tests on 21 metals, its reflectance near 633 nm missed the measured one by 4 percentage points in the median, but by 19 to 28 in copper, TiN and AuAl₂, and in an earlier test by 38 in VN."}, "notes": ["The spectrum is that of independent particles, without local fields or spin–orbit coupling. The free electrons' damping isn't calculated, but taken as 0.1 eV. The transitions between bands are smeared by 0.1 eV, and their lifetimes, which would smooth peaks and dips, are left out.", "A reflectance is a flat surface's at normal incidence, and the colour is that of its mirror reflection in daylight. They and ε are means over polarisations. The film is free-standing and has that mean ε, and the sunlight is AM1.5G. The sphere is far smaller than the wavelength, and a value for a range is a mean over photon energy.", "r²SCAN puts the filled d bands of Au too high, so any transitions from them begin too low, in a true metal by some tenths of an eV.", "The lowest plasmon is taken as the first energy at which ε₁ rises through zero with an ε₂ under 2, or under 5 if that zero is sharp. The strongest peak of energy loss can lie far higher. Over 8 eV ε₁ often grazes zero, so the plasmon can be many eV wide, and another zero could have counted. Its energy hasn't been tested against measurement."], "caution": "The crystal's structure or ground state is in some doubt; see the notes after the results.", "structure": {"cell": {"a": 3.373, "c": 6.239}, "sites": [["Ta", "1a", 0, 0, 0], ["Ta", "2h", 0.5, 0.5, 0.2422], ["Au", "1b", 0, 0, 0.5]], "relaxed_in": "r²SCAN", "starting_structure": "a calculated one from the Alexandria database"}, "values": {"unscreened_plasma_energy_of_free_electrons_eV": 4.91, "polarisation_of_plasmon_and_onset": "none, as they are those of the mean ε", "lowest_plasmon_eV": 20.16, "interband_onset_eV": null, "reflectance_percent": {"450 nm": 51, "550 nm": 50, "633 nm": 59, "650 nm": 61}, "permittivity_at_633_nm": {"ε1": -5.7, "ε2": 19}, "interband_ε2": {"0.5 eV": 94, "0.75 eV": 46, "1 eV": 38, "1.25 eV": 40, "1.5 eV": 31, "2 eV": 18, "3 eV": 15, "5 eV": 13}, "plasmonic_quality_−ε1/ε2_at_633_nm": 0.31, "colour_CIELAB": {"L*": 77, "a*": 6, "b*": 1, "C*": 6}, "sunlight_absorbed_by_an_opaque_piece_percent": 38, "daylight_through_a_10_nm_film_percent": 26, "width_of_hyperbolic_range_eV": 0.0, "absorption_of_a_small_sphere_in_water_um2_per_um3": {"400 to 700 nm": 15, "700 to 1350 nm": 4.2}, "mean_interband_ε2_from_800_to_2500_nm": 44}, "ground_state": {"method": "r²SCAN", "program": "dft", "energy_above_hull_meV_per_atom": 71, "magnetic_order": "none"}, "notes_on_the_results": {"notes": ["The free electrons' plasma energy is 4.91 eV (4.9 across c and 5.0 along c). The mean ε₁ first rises through zero at 2.27 eV, but with an ε₂ of 16 that is too damped to count as a plasmon. The lowest zero that is sharp, or has little loss, is the plasmon at 20.16 eV.", "Up to 8 eV, the mean ε₂ of the transitions between bands has a local peak of 15 at 4.6 eV. It is already over 1 at 0.3 eV, the lowest energy that is looked at, so no onset is given. A clear window, in which it stays under 1 just above the plasmon, is looked for only where the plasmon lies under 5 eV.", "At 633 nm, depending on the polarisation, it reflects 57% across c and 64% along c, a contrast of 7 points.", "The absorption of a small sphere of it in water has no strong, clear peak between 0.5 and 5 eV, but rises to 40 μm² per μm³ by 5 eV. The sphere's plasmon needs ε₁ near −3.5 and a small ε₂.", "From 5.83 eV to 6.32 eV, ε₁ is negative for one polarisation and positive for another, and that is the widest of several such stretches. But to count as hyperbolic it has to be larger in size than ε₂ in both, and no such range is 0.05 eV wide. Within that stretch it comes nearest at 6.00 eV, where ε is 0.90 + 9.5i across c and −5.7 + 13i along c.", "The remaining notes are on the crystal's structure and ground state.", "Another structure of this formula, one built by analogy with a form of Nb₃Au, in space group Cmmm, lies 22 meV per atom below the crystal.", "Another structure of this formula, a measured one (COD 1510309) in space group Pm-3n, lies 17 meV per atom below the crystal."]}, "run_times": {"this_property": ["r²SCAN single point with independent-particle optics (4 atoms, 810 k-points, 405-point k-mesh for the optics, 67 bands, k·p interpolation between the k-points): 40 s on 4 vCPUs (Intel Xeon)."]}}